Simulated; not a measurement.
{"formula": "Ba3SrAu", "space_group": "Cm", "property": "Mössbauer parameters", "of": {"nucleus": "197Au"}, "method": {"name": "r²SCAN", "program": "dft", "known_error": "In our tests on ten salts, and no alloy, its splittings missed the measured ones by 0.4 mm/s on average, and by as much where they were small."}, "notes": ["The hyperfine field rests on the calculated magnetic order, leaves out its orbital and dipolar parts, which can be as large, and isn't given as a value. It has hardly been tested at this nucleus, and may be several times off.", "Spin–orbit coupling is left out, which can move the gradients at and beside Au. In our tests it moved some heavy elements' by next to nothing, and Bi's in Bi₂Se₃ by over half.", "The line was fitted to shifts from −1.47 to +2.45 mm/s, so one outside that range may be further off.", "The remaining notes are on the crystal's structure and ground state.", "r²SCAN can give a metal moments that are too large, or that the real one lacks, and can choose the wrong order."], "caution": "Some of these results are doubtful; see the notes after them.", "structure": {"cell": {"a": 15.072, "b": 4.393, "c": 16.255, "beta": 108.48}, "sites": [["Ba", "2a", 0, 0, 0], ["Ba", "2a", 0.0112, 0, 0.5967], ["Ba", "2a", 0.2207, 0, 0.4906], ["Ba", "2a", 0.3492, 0, 0.7487], ["Ba", "2a", 0.6434, 0, 0.2335], ["Ba", "2a", 0.6575, 0, 0.8412], ["Sr", "2a", 0.3118, 0, 0.0911], ["Sr", "2a", 0.4355, 0, 0.3412], ["Au", "2a", 0.6879, 0, 0.6416], ["Au", "2a", 0.9629, 0, 0.1974]], "relaxed_in": "r²SCAN", "starting_structure": "a calculated one from the Alexandria database"}, "values": {"sites": {"Au1": {"isomer_shift_mm_per_s": null, "quadrupole_splitting_mm_per_s": null, "contact_hyperfine_field_T": null}, "Au2": {"isomer_shift_mm_per_s": null, "quadrupole_splitting_mm_per_s": null, "contact_hyperfine_field_T": null}}}, "ground_state": {"method": "r²SCAN", "program": "dft", "energy_above_hull_meV_per_atom": 17, "magnetic_order": "ferromagnetic", "kind_of_order_is_decided_in_this_method": false}, "notes_on_the_results": {"notes": ["The parameters are for atoms at rest. They are calculated with harder PAW data than usual. Velocities are for the γ ray of 77.3 keV. A site's number counts its element's sites in the structure's order.", "At Au1 the isomer shift comes out as +7.60 mm/s.", "At Au1 the quadrupole splitting comes out as 0.80 mm/s in size. That isn't given as a value, since a coarser mesh of k-points changes it by 0.24 mm/s.", "At Au1 the calculation gives a contact hyperfine field of −39.3 T, counted as positive along the crystal's net spin moment.", "At Au2 the isomer shift comes out as +7.25 mm/s.", "At Au2 the quadrupole splitting comes out as 0.40 mm/s in size. That isn't given as a value, since a coarser mesh of k-points changes it by 0.25 mm/s.", "At Au2 the calculation gives a contact hyperfine field of +14.4 T, counted as positive along the crystal's net spin moment.", "The isomer shift is against a source in Pt, from the density at the nucleus by a straight line that is fitted to the measured shifts of 12 sites. It misses those by nearly a fifth of their range, so the shift isn't given as a value.", "The remaining notes are on the crystal's structure and ground state.", "The magnetic order is undecided, since a rougher run with opposed spins, which are slight within the atomic spheres, ended near or below parallel spins and wasn't followed up."]}, "run_times": {"this_property": ["r²SCAN single point with electric field gradients, with its SCF unconverged (10 atoms, 900 k-points, spin-polarised, 800 eV cutoff): 2.2 h on 16 vCPUs (AMD EPYC).", "r²SCAN single point with electric field gradients, 2 runs (10 atoms, spin-polarised, 800 eV cutoff): 26 min (441 k-points) and 1.7 h (900 k-points) on 32 vCPUs.", "Together these used 106 vCPU-hours."]}}